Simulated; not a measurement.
{"formula": "CaCrMnC2", "space_group": "I-4m2", "property": "magnetic ordering temperature, exchange couplings and magnons", "method": {"name": "r²SCAN linear response, with a classical Monte Carlo", "program": "The DFT code and UppASD 6.0.2"}, "notes": ["The spins are turned slightly, with all the electrons free to relax, and the energy is mapped on E = −Σ J e·e over pairs of unit vectors, so a positive J favours parallel spins.", "The Curie–Weiss temperature is much rougher than an ordering temperature, and can have the wrong sign where couplings compete.", "A coupling's neighbours are the number of such pairs that an atom of its first site has, on average.", "The remaining notes are on the crystal's structure and ground state.", "r²SCAN puts the magnetic metals Cr, Fe and Co too low in energy beside many of their compounds, so one that has been made can seem unstable, most of all where that element is among its competing phases.", "r²SCAN can give a metal moments that are too large, or that the real one lacks, and can choose the wrong order."], "caution": "Some of these results are doubtful; see the notes after them.", "values": {"neel_temperature_K": 507, "mean_field_temperature_K": 878, "curie_weiss_temperature_K": 851, "model_keeps_the_order": true, "magnon_bandwidth_meV": 406, "mean_spins_with_what_they_induce_μB": {"Cr": 1.47, "Mn": 2.35}, "chief_couplings": [{"pair": "Cr–Mn", "distance_Å": 2.5, "neighbours": 4, "spins": "parallel", "J_meV": 16.0}, {"pair": "Cr–Mn", "distance_Å": 5.6, "neighbours": 8, "spins": "parallel", "J_meV": -5.3}, {"pair": "Cr–Mn", "distance_Å": 7.2, "neighbours": 8, "spins": "opposed", "J_meV": 0.9}, {"pair": "Cr–Cr", "distance_Å": 3.54, "neighbours": 4, "spins": "parallel", "J_meV": 32.2}, {"pair": "Cr–Cr", "distance_Å": 5.01, "neighbours": 4, "spins": "parallel", "J_meV": 9.7}, {"pair": "Mn–Mn", "distance_Å": 3.54, "neighbours": 4, "spins": "parallel", "J_meV": 58.4}, {"pair": "Mn–Mn", "distance_Å": 5.01, "neighbours": 4, "spins": "parallel", "J_meV": -6.0}, {"pair": "Mn–Mn", "distance_Å": 7.92, "neighbours": 8, "spins": "parallel", "J_meV": -3.7}]}, "structure": {"cell": {"a": 3.542, "c": 10.335}, "sites": [["Ca", "2a", 0, 0, 0], ["Cr", "2c", 0, 0.5, 0.25], ["Mn", "2d", 0, 0.5, 0.75], ["C", "4e", 0, 0, 0.3354]], "relaxed_in": "r²SCAN", "starting_structure": "a calculated one from the Alexandria database"}, "ground_state": {"method": "r²SCAN", "program": "dft", "energy_above_hull_meV_per_atom": 106, "magnetic_order": "antiferromagnetic", "kind_of_order_is_decided_in_this_method": false}, "notes_on_the_results": {"notes": ["In this calculation it is a metal.", "All of one atom's couplings add up to: Cr +200, Mn +243 meV. In such a sum each counts as positive where it favours this order. The model fades them out between 12 and 24 Å, and each sum is of the faded ones, though the chief couplings are given whole. In the model, parallel spins lie 2.9 meV per spin above this order, with the structure held.", "In the model this order is stable against every small turn, so no spiral, canting or other order lies lower.", "In one direction its order has next to no stiffness, since its layers or chains are hardly coupled or since couplings cancel, and a lone layer or chain of such spins never quite orders. So the Monte Carlo's figure is only an estimate: the temperature at which the order spreads across the finite sample that was simulated, or across one of its layers. Whether and where the real crystal orders would depend on its anisotropy and on quantum fluctuations, which are left out. Couplings that oppose this order cancel 36% of those that favour it. The Monte Carlo's figure is sensitive to errors in that share.", "The magnons are from linear spin-wave theory without anisotropy, and long waves travel at 7.8 km/s in the fastest direction. The long waves' speed in the slowest direction couldn't be settled. But the long waves depend too much on distant couplings for that to be given as a value. The higher magnons would be broadened by the electrons' spin flips.", "The response is on a k-mesh of 980 points, with a smearing of 0.1 eV.", "A metal's distant couplings converge slowly. In our test on 142 metals of up to 16 atoms, by the force theorem, a k-mesh 1.5 times as fine, with the couplings faded out by 36 Å, changed the mean-field temperature by a median 1%. It changed those stiffnesses and magnon speeds that we would give as values by a median 3%, and one in ten by over 14%, and it reversed the order's stability against small turns in 9 of the metals.", "The remaining notes are on the crystal's structure and ground state.", "The magnetic order is undecided, since the lowest states are too close to rank with confidence."]}, "run_times": {"this_property": ["r²SCAN single point (10 atoms, 128 k-points, spin-polarised, light settings): 9 s on 4 vCPUs (Intel Xeon).", "r²SCAN single point with exchange couplings (10 atoms, 980 k-points, spin-polarised): 6.7 min on 16 vCPUs (Intel Xeon).", "UppASD, classical Heisenberg Monte Carlo temperature scan with the model's ground state and spin waves (4 spins and 3,640 couplings per cell, supercells of some thousands of spins): 12 min on 4 vCPUs (AMD EPYC).", "Together these used 2.6 vCPU-hours."]}}